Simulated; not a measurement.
{"formula": "RbBi3O4Br2", "space_group": "Amm2", "property": "band gap", "method": {"name": "HSE06, without phonons or spin–orbit coupling, but for the values that name the coupling", "program": "our DFT code", "known_error": "In our tests on 56 compounds of Tl, Pb or Bi, HSE06 without spin–orbit coupling missed the measured gap by 0.5 eV on average, and was usually too wide."}, "notes": ["HSE06's band edges were sought on its k-mesh, at points where the ground state's bands lie at or near their edges, and where its own levels pointed to a narrower gap. So a place that symmetry doesn't fix is usually taken from those bands, and is only rough.", "The change that spin–orbit coupling makes to the gap is from HSE06 made self-consistent with it.", "In our tests on 16 gaps under 4 eV, HSE06 with the coupling was 0.2 eV narrower than measured on average, and it can be 1 eV narrower in an ionic crystal.", "Coordinates of k are in the reciprocal axes of the conventional cell."], "values": {"band_gap_eV": 3.3, "gap_type": "indirect", "valence_top_at": "near k = (0.06, 0.36, 1)", "conduction_bottom_at": "zone-boundary point k = (0, 0, 1)", "least_direct_gap_eV": 3.63, "least_direct_gap_at": "Γ", "band_gap_with_spin_orbit_eV": 2.86, "least_direct_gap_with_spin_orbit_eV": 3.26}, "structure": {"cell": {"a": 5.651, "b": 5.632, "c": 13.735}, "sites": [["Rb", "2a", 0, 0, 0], ["Bi", "2a", 0, 0, 0.2846], ["Bi", "2b", 0.5, 0, 0.442], ["Bi", "2b", 0.5, 0, 0.783], ["O", "8f", 0.2628, 0.2373, 0.3617], ["Br", "2a", 0, 0, 0.6454], ["Br", "2b", 0.5, 0, 0.1319]], "relaxed_in": "r²SCAN", "starting_structure": "a calculated one, made by putting other elements into a structure from the Materials Project or the Crystallography Open Database and relaxing it with the learned potential PET-OMat"}, "ground_state": {"method": "r²SCAN", "program": "our DFT code", "energy_above_hull_meV_per_atom": 19, "band_gap_eV": 2.76, "band_gap_with_spin_orbit_eV": 2.33, "magnetic_order": "none"}, "repeats": [{"of": "relaxation and ground state", "report": ["VASP relaxed RbBi₃O₄Br₂ again in r²SCAN, from our DFT code's structure but with its own starting spins, with VASP's own PAW files and energies of the elements. Our DFT code's values are in brackets.", "It has space group Amm2, with a = 5.655 Å (5.651 Å), b = 5.635 Å (5.632 Å), c = 13.739 Å (13.735 Å), and no atom shifted by more than 0.003 Å within the cell.", "Formation energy: −1.417 eV per atom (−1.418).", "Volume: 21.89 Å³ per atom (21.86).", "Gap in HSE06: 3.30 eV (3.30).", "Gap in r²SCAN: 2.74 eV (2.76).", "For the gap, VASP ran HSE06 on a coarse k-mesh. Its gap is corrected by the change in our DFT code's from that mesh to the ground state's, which is under 0.01 eV."], "run_times": {"this_calculation": ["The learned potential PET-OMat, finite-difference Hessian to precondition DFT's relaxation (10 atoms): 11 s on 4 vCPUs (AMD EPYC).", "Our DFT code, HSE06 single point with band energies (10 atoms, 3×3×3 k-mesh, bands at 3 k-points): 13 s on 16 vCPUs (Intel Xeon)."]}}], "run_times": {"this_property": ["Our DFT code, HSE06 single point with band energies, 2 runs (10 atoms): 25 s (3×3×3 k-mesh, bands at 3 k-points) and 27 s (48 k-points, bands at 1 k-point) on 16 vCPUs (Intel Xeon).", "Our DFT code, HSE06+SOC single point with band energies (10 atoms, 3×3×3 k-mesh, bands at 3 k-points): 2.2 min on 16 vCPUs (Intel Xeon).", "Together these used 49 vCPU-minutes."]}}